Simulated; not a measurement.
{"formula": "TiMoGaC", "space_group": "P-6m2", "property": "relaxed structure and formation energy", "method": {"name": "r²SCAN", "program": "dft", "known_error": "On alloys and other crystals with few anions or none in our tests, it missed measured formation enthalpies by 0.05 eV per atom and volumes by 1.5% on average. Its competing phases and elements may have used any of our builds. Put on one zero, their energies agreed within 0.13 meV per atom in nine of ten, but about one magnetic run in fifty ended in another state."}, "notes": ["A learned potential took the relaxation's first steps, and DFT finished it. No distortion of lower symmetry was looked for, except any that an order of spins or orbitals brings, so the crystal may be unstable against one.", "The hull is built from a list of measured and predicted phases of these elements, in the same method. Most of those were relaxed by a learned potential and then loosely by DFT, which in a few left the potential's cell as it was.", "In our tests the cohesive energies of 22 transition metals missed by 0.4 eV per atom on average, and a compound carries its elements' errors in proportion.", "The states at the Fermi level are averaged over about 0.1 eV.", "A label such as Ga1 counts that element's sites, in the structure's order.", "The formation energy is relative to ω-Ti (lower in r²SCAN than its usual form), bcc Mo, α-Ga and graphite.", "Our list of phases has no other structure of this formula, so none was compared."], "values": {"formation_energy_eV_per_atom": -0.554, "energy_above_hull_meV_per_atom": 31, "cohesive_energy_eV_per_atom": 5.75, "band_gap_eV": 0.0, "states_at_fermi_level_per_eV_per_atom": 0.48, "unenhanced_sommerfeld_coefficient_mJ_per_K2_per_mol_of_atoms": 1.13, "density_g_per_cm3": 7.06, "volume_Å3_per_atom": 13.26, "magnetic_order": "none", "dimensions_of_bonding": 3, "is_polar": false, "nearest_neighbours_Å": {"Ti–C": 2.09, "Mo–C": 2.12, "Mo–Ga": 2.75, "Ti–Ga": 2.79}, "neighbours": {"Ti": "3 C at 2.09 Å, 3 Ga at 2.79 Å, 3 Mo at 2.91 Å and 6 Ti at 3.05 Å", "Mo": "3 C at 2.12 Å, 3 Ga at 2.75 Å, 3 Ti at 2.91 Å and 6 Mo at 3.05 Å", "Ga1": "6 Mo at 2.75 Å and 6 Ga at 3.05 Å [anticuboctahedron]", "Ga2": "6 Ti at 2.79 Å and 6 Ga at 3.05 Å [anticuboctahedron]", "C": "3 Ti at 2.09 Å and 3 Mo at 2.12 Å [CTi₃Mo₃ octahedron, angles 87 to 94°]"}, "lowest_mixture_of_other_formulas": [{"formula": "Ti3Mo2Ga2C4", "space_group": "R-3m", "share_of_atoms": 0.393, "formation_energy_eV_per_atom": -0.653, "structure_is_from": "our own calculations"}, {"formula": "Ti4GaC3", "space_group": "P6_3/mmc", "share_of_atoms": 0.286, "formation_energy_eV_per_atom": -0.942, "structure_is_from": "the Materials Project"}, {"formula": "Mo3Ga", "space_group": "Pm-3n", "share_of_atoms": 0.171, "formation_energy_eV_per_atom": -0.187, "structure_is_from": "the Materials Project"}, {"formula": "MoGa2", "space_group": "Cmcm", "share_of_atoms": 0.15, "formation_energy_eV_per_atom": -0.184, "structure_is_from": "Alexandria"}], "energy_above_that_mixture_meV_per_atom": 31}, "structure": {"cell": {"a": 3.046, "c": 13.199}, "sites": [["Ti", "2g", 0, 0, 0.3361], ["Mo", "2h", "1/3", "2/3", 0.1604], ["Ga", "1a", 0, 0, 0], ["Ga", "1d", "1/3", "2/3", 0.5], ["C", "2i", "2/3", "1/3", 0.2506]], "relaxed_in": "r²SCAN", "before_relaxation": {"source": "a calculated one from the Open Quantum Materials Database", "space_group": "P-6m2", "cell": {"a": 3.059, "c": 13.262}, "sites": [["Ti", "2g", 0, 0, 0.3368], ["Mo", "2h", "1/3", "2/3", 0.1615], ["Ga", "1a", 0, 0, 0], ["Ga", "1d", "1/3", "2/3", 0.5], ["C", "2i", "2/3", "1/3", 0.2509]]}}, "notes_on_the_results": {"notes": ["Through its 3 C, Ti shares edges with 3 Mo, and corners with 6 Ti (Ti–C–Ti 94°) and 3 Mo. Through its 3 C, Mo shares edges with 3 Ti, and corners with 3 Ti and 6 Mo (Mo–C–Mo 92°). That count leaves out Ga.", "No lower state came from starting with parallel or opposed spins."]}, "run_times": {"relaxation_and_ground_state": ["The learned potential PET-MAD, first guess at the structure, which DFT may not use (8 atoms): 18 s on 4 vCPUs (AMD EPYC).", "r²SCAN single point, 9 runs: from 8 s (8 atoms, 432 k-points, light settings) to 39 s (16 atoms, 288 k-points, spin-polarised, light settings) on 4 vCPUs (AMD EPYC), summing to 2.2 min.", "r²SCAN single point, 2 runs (16 atoms, 288 k-points, spin-polarised, light settings): 12 to 22 s each on 16 vCPUs (AMD EPYC).", "r²SCAN relaxation (8 atoms, 432 k-points, 6 steps): 14 s on 4 vCPUs (AMD EPYC).", "r²SCAN single point with band energies (8 atoms, 507 k-points, bands at 174 k-points): 18 s on 4 vCPUs (AMD EPYC).", "Together these used 21 vCPU-minutes."]}}